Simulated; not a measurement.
{"formula": "Cr5Ge3C", "space_group": "P6_3/mcm", "property": "magnetic ordering temperature, exchange couplings and magnons", "method": {"name": "r²SCAN linear response, with a classical Monte Carlo", "program": "The DFT code and UppASD 6.0.2"}, "notes": ["The spins are turned slightly, with all the electrons free to relax, and the energy is mapped on E = −Σ J e·e over pairs of unit vectors, so a positive J favours parallel spins.", "The model leaves out anisotropy, which can hold a collinear order against a small gain.", "The Curie–Weiss temperature is much rougher than an ordering temperature, and can have the wrong sign where couplings compete.", "A coupling's neighbours are the number of such pairs that an atom of its first site has, on average.", "An element's sites are numbered as they come in the structure.", "The remaining notes are on the crystal's structure and ground state.", "r²SCAN puts the magnetic metals Cr, Fe and Co too low in energy beside many of their compounds, so one that has been made can seem unstable, most of all where that element is among its competing phases.", "A non-collinear magnetic order, of which none was calculated, may be lower.", "r²SCAN can give a metal moments that are too large, or that the real one lacks, and can choose the wrong order.", "r²SCAN's large moments on Cr made several metals' volumes over 5% too large in our tests."], "caution": "Some of these results are doubtful; see the notes after them.", "structure": {"cell": {"a": 7.249, "c": 5.15}, "sites": [["Cr", "4d", "1/3", "2/3", 0], ["Cr", "6g", 0.2203, 0, 0.25], ["Ge", "6g", 0.5952, 0, 0.25], ["C", "2b", 0, 0, 0]], "relaxed_in": "r²SCAN", "starting_structure": "a calculated one from the Materials Cloud three-dimensional crystals database, as copied in the data set Massive Atomic Diversity"}, "values": {"curie_temperature_K": null, "mean_field_temperature_K": null, "curie_weiss_temperature_K": -318, "model_keeps_the_order": false, "magnon_bandwidth_meV": null, "mean_spins_with_what_they_induce_μB": {"Cr1": 2.04, "Cr2": 2.55}, "chief_couplings": [{"pair": "Cr1–Cr1", "distance_Å": 2.57, "neighbours": 2, "spins": "opposed", "J_meV": -26.2}, {"pair": "Cr1–Cr1", "distance_Å": 4.18, "neighbours": 1.5, "spins": "parallel", "J_meV": 29.9}, {"pair": "Cr1–Cr1", "distance_Å": 4.18, "neighbours": 1.5, "spins": "parallel", "J_meV": 6.4}, {"pair": "Cr1–Cr1", "distance_Å": 5.15, "neighbours": 1, "spins": "parallel", "J_meV": 14.7}, {"pair": "Cr1–Cr1", "distance_Å": 5.15, "neighbours": 1, "spins": "parallel", "J_meV": -4.2}, {"pair": "Cr2–Cr2", "distance_Å": 2.77, "neighbours": 2, "spins": "parallel", "J_meV": -6.9}, {"pair": "Cr2–Cr2", "distance_Å": 3.03, "neighbours": 2, "spins": "parallel", "J_meV": -77.4}, {"pair": "Cr2–Cr2", "distance_Å": 3.03, "neighbours": 2, "spins": "parallel", "J_meV": -19.3}, {"pair": "Cr2–Cr2", "distance_Å": 4.1, "neighbours": 1, "spins": "parallel", "J_meV": -37.7}, {"pair": "Cr2–Cr2", "distance_Å": 4.1, "neighbours": 1, "spins": "parallel", "J_meV": 3.5}, {"pair": "Cr2–Cr2", "distance_Å": 4.8, "neighbours": 2, "spins": "parallel", "J_meV": 25.6}, {"pair": "Cr2–Cr2", "distance_Å": 5.85, "neighbours": 4, "spins": "parallel", "J_meV": 24.3}, {"pair": "Cr1–Cr2", "distance_Å": 3.19, "neighbours": 3, "spins": "parallel", "J_meV": -54.5}, {"pair": "Cr1–Cr2", "distance_Å": 3.19, "neighbours": 3, "spins": "opposed", "J_meV": 11.0}, {"pair": "Cr1–Cr2", "distance_Å": 4.66, "neighbours": 3, "spins": "parallel", "J_meV": 24.5}, {"pair": "Cr1–Cr2", "distance_Å": 4.66, "neighbours": 3, "spins": "opposed", "J_meV": 4.3}]}, "ground_state": {"method": "r²SCAN", "program": "dft", "energy_above_hull_meV_per_atom": 61, "magnetic_order": "ferrimagnetic"}, "notes_on_the_results": {"notes": ["In this calculation it is a metal. The moment on C (0.20 μB) counts as induced, and not as a spin. Induced moments are by Hirshfeld's partitioning.", "All of one atom's couplings add up to: Cr1 −21.6, Cr2 −210 meV. In such a sum each counts as positive where it favours this order. The model fades them out between 12 and 24 Å, and each sum is of the faded ones, though the chief couplings are given whole. Pairs that the crystal's symmetry relates have different couplings in this order, which no Heisenberg model on a rigid lattice would give. The couplings are therefore averaged, and then add up to: Cr1 +170, Cr2 −82.0 meV. In the model, parallel spins lie 53 meV per spin above this order, with the structure held.", "Cooled in UppASD, the model ends in a spiral or canted state, 140 meV per spin below this order. That gain is 93.9% of the cooled state's energy. In that state the Cr2–Cr2 pairs at 3.03 Å that are parallel in this order have a mean cosine of −0.99, and the Cr1–Cr2 pairs at 3.19 Å that are opposed in this order have a mean cosine of 0.00. That is for the averaged couplings. With those that were calculated, a small turn lowers this order's energy markedly, so a canted state or another order may lie lower.", "In a classical Monte Carlo (UppASD) the cooled state orders at 1040 K, against 1540 K in mean field. Since that state isn't the collinear order that was calculated, neither of its temperatures is given as a value. Couplings from small turns may not hold so far from the calculated order, so they suggest only that turning some spins would lower it. In a ferrimagnet the Curie–Weiss temperature describes only the susceptibility far above the transition, and says little about the transition itself.", "The response is on a k-mesh of 490 points, with a smearing of 0.1 eV.", "A metal's distant couplings converge slowly. In our test on 142 metals of up to 16 atoms, by the force theorem, a k-mesh 1.5 times as fine, with the couplings faded out by 36 Å, changed the mean-field temperature by a median 1%. It changed those stiffnesses and magnon speeds that we would give as values by a median 3%, and one in ten by over 14%, and it reversed the order's stability against small turns in 9 of the metals.", "The remaining notes are on the crystal's structure and ground state.", "In its magnetic order, a distortion shifts atoms by up to 0.02 Å, which is averaged out in the structure that is given."]}, "run_times": {"this_property": ["r²SCAN single point (18 atoms, 81 k-points, spin-polarised, light settings): 17 s on 4 vCPUs (AMD EPYC).", "r²SCAN single point with exchange couplings (18 atoms, 490 k-points, spin-polarised): 61 min on 16 vCPUs (Intel Xeon).", "UppASD, classical Heisenberg Monte Carlo temperature scan with the model's ground state (10 spins and 12,300 couplings per cell, supercells of some thousands of spins): 14 min on 4 vCPUs (AMD EPYC).", "Together these used 17 vCPU-hours."]}}